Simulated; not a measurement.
{"series": "Core levels after adsorption of AlH3(NMe3) on Ru(0001)", "what_changes": "how the surface is ended", "about": "These values are gathered from the members' own records, and the series may have further members that aren't given here. A pair of members is compared in the methods that have both. The methods disagree on it if two put it in opposite orders, each by more than any stated margin, and it's otherwise too close to tell if one is within that margin. Signs are counted likewise. A percentage is null where the mean size is within the margin. Agreement between methods doesn't show that they're right.", "quantities": [{"quantity": "Al 2p3/2 binding energy from the Fermi level, in eV", "methods_and_checks": ["Plane-wave PAW DFT in VASP 6.6.1, as the difference of total energies with and without a core hole, corrected on a surface for the hole's periodic images. Each functional takes the same structure, which r²SCAN+rVV10 in our DFT code relaxed, mostly from a learned potential's proposal. Each element's binding energies are tied to one measured line, so the functionals' agreement on their size shows little, and it's their changes between members that test them. The runs have a frozen core, and on our test molecules r²SCAN's 2p shifts of Al, Si, P and S were on average 6 to 7% larger than all-electron PySCF's, by up to 0.6 eV, and some metals' were off by as large a share or more. A small shift whose initial- and final-state parts nearly cancel can be off by a larger one. A member with unlike atoms of an element gives the sort that its note names. Unless the quantity names an element, that atom can be of another element from one member to the next, as the one that binds comes first. Outside metals each face has its own zero, its vacuum level, so a change of binding energy between faces includes that of their potentials, and spectra wouldn't show it as it stands. Members can differ in their site and coverage, and their own records have the known errors."], "members": [{"member": "bare Ru(0001)", "note": "2p3/2 of Al in AlH3(NMe3), bonded to 3 H and N, and to 3 Ru of the surface; its sort is unchecked against measurements", "r²SCAN": 73.25, "RPBE": 73.28, "PBEsol": 73.17}, {"member": "Ru(0001), with a full layer of H in fcc hollows", "note": "2p3/2 of Al in AlH3(NMe3), bonded to 3 H and N, and to 3 Ru of the surface; its sort is unchecked against measurements", "r²SCAN": 73.13, "RPBE": 73.16, "PBEsol": 73.07}, {"member": "Ru(0001), with a quarter layer of O in hcp hollows (2×2)", "note": "2p3/2 of Al in AlH3(NMe3), bonded to 3 H and N, and to O of the surface; its sort is unchecked against measurements", "r²SCAN": 72.93, "RPBE": 72.97, "PBEsol": 72.81}], "agreement": {"margin": 0.1, "all methods": {"on_each_member's_sign": {"agree": 3, "disagree": 0}, "on_each_pair's_order": {"agree": 2, "disagree": 0, "too_close_to_tell": 1}}, "RPBE against r²SCAN": {"on_each_member's_sign": {"agree": 3, "disagree": 0}, "on_each_pair's_order": {"agree": 3, "disagree": 0}, "mean_difference": 0.0333, "mean_absolute_difference_as_percent_of_the_mean_size": 0.0, "mean_absolute_difference_in_changes_between_members_as_percent_of_their_mean_size": 3.1}, "PBEsol against r²SCAN": {"on_each_member's_sign": {"agree": 3, "disagree": 0}, "on_each_pair's_order": {"agree": 2, "disagree": 0, "too_close_to_tell": 1}, "mean_difference": -0.0867, "mean_absolute_difference_as_percent_of_the_mean_size": 0.1, "mean_absolute_difference_in_changes_between_members_as_percent_of_their_mean_size": 18.8}}}, {"quantity": "shift from free AlH3(NMe3)'s Al bonded to 3 H and N, in eV", "methods_and_checks": ["Plane-wave PAW DFT in VASP 6.6.1, as the difference of total energies with and without a core hole, corrected on a surface for the hole's periodic images. Each functional takes the same structure, which r²SCAN+rVV10 in our DFT code relaxed, mostly from a learned potential's proposal. Each element's binding energies are tied to one measured line, so the functionals' agreement on their size shows little, and it's their changes between members that test them. The runs have a frozen core, and on our test molecules r²SCAN's 2p shifts of Al, Si, P and S were on average 6 to 7% larger than all-electron PySCF's, by up to 0.6 eV, and some metals' were off by as large a share or more. A small shift whose initial- and final-state parts nearly cancel can be off by a larger one. A member with unlike atoms of an element gives the sort that its note names. Unless the quantity names an element, that atom can be of another element from one member to the next, as the one that binds comes first. Outside metals each face has its own zero, its vacuum level, so a change of binding energy between faces includes that of their potentials, and spectra wouldn't show it as it stands. Members can differ in their site and coverage, and their own records have the known errors."], "members": [{"member": "bare Ru(0001)", "note": "2p3/2 of Al in AlH3(NMe3), bonded to 3 H and N, and to 3 Ru of the surface; counted from free AlH3(NMe3)'s Al bonded to 3 H and N; its sort is unchecked against measurements", "r²SCAN": -0.18, "RPBE": -0.3, "PBEsol": -0.08}, {"member": "Ru(0001), with a full layer of H in fcc hollows", "note": "2p3/2 of Al in AlH3(NMe3), bonded to 3 H and N, and to 3 Ru of the surface; counted from free AlH3(NMe3)'s Al bonded to 3 H and N; its sort is unchecked against measurements", "r²SCAN": -0.35, "RPBE": -0.46, "PBEsol": -0.33}, {"member": "Ru(0001), with a quarter layer of O in hcp hollows (2×2)", "note": "2p3/2 of Al in AlH3(NMe3), bonded to 3 H and N, and to O of the surface; counted from free AlH3(NMe3)'s Al bonded to 3 H and N; its sort is unchecked against measurements", "r²SCAN": -0.34, "RPBE": -0.46, "PBEsol": -0.32}], "agreement": {"margin": 0.1, "all methods": {"on_each_member's_sign": {"agree": 2, "disagree": 0, "too_close_to_tell": 1}, "on_each_pair's_order": {"agree": 2, "disagree": 0, "too_close_to_tell": 1}}, "RPBE against r²SCAN": {"on_each_member's_sign": {"agree": 3, "disagree": 0}, "on_each_pair's_order": {"agree": 2, "disagree": 0, "too_close_to_tell": 1}, "mean_difference": -0.117, "mean_absolute_difference_as_percent_of_the_mean_size": 40.2, "mean_absolute_difference_in_changes_between_members_as_percent_of_their_mean_size": 5.9}, "PBEsol against r²SCAN": {"on_each_member's_sign": {"agree": 2, "disagree": 0, "too_close_to_tell": 1}, "on_each_pair's_order": {"agree": 2, "disagree": 0, "too_close_to_tell": 1}, "mean_difference": 0.0467, "mean_absolute_difference_as_percent_of_the_mean_size": 16.1, "mean_absolute_difference_in_changes_between_members_as_percent_of_their_mean_size": 47.1}}}, {"quantity": "N 1s binding energy from the Fermi level, in eV", "methods_and_checks": ["Plane-wave PAW DFT in VASP 6.6.1, as the difference of total energies with and without a core hole, corrected on a surface for the hole's periodic images. Each functional takes the same structure, which r²SCAN+rVV10 in our DFT code relaxed, mostly from a learned potential's proposal. Each element's binding energies are tied to one measured line, so the functionals' agreement on their size shows little, and it's their changes between members that test them. The runs have a frozen core, and on our test molecules r²SCAN's 2p shifts of Al, Si, P and S were on average 6 to 7% larger than all-electron PySCF's, by up to 0.6 eV, and some metals' were off by as large a share or more. A small shift whose initial- and final-state parts nearly cancel can be off by a larger one. A member with unlike atoms of an element gives the sort that its note names. Unless the quantity names an element, that atom can be of another element from one member to the next, as the one that binds comes first. Outside metals each face has its own zero, its vacuum level, so a change of binding energy between faces includes that of their potentials, and spectra wouldn't show it as it stands. Members can differ in their site and coverage, and their own records have the known errors."], "members": [{"member": "bare Ru(0001)", "note": "1s of N in AlH3(NMe3), bonded to 3 C and Al; its own record has a doubt; its sort is unchecked against measurements. With a hole in every cell the work function is under 2 eV, so the species probably draws too many electrons.", "r²SCAN": 402.22, "RPBE": 402.22, "PBEsol": 402.22}, {"member": "Ru(0001), with a full layer of H in fcc hollows", "note": "1s of N in AlH3(NMe3), bonded to 3 C and Al; its own record has a doubt; its sort is unchecked against measurements. With a hole in every cell the work function is under 2 eV, so the species probably draws too many electrons.", "r²SCAN": 401.17, "RPBE": 401.27, "PBEsol": 401.26}, {"member": "Ru(0001), with a quarter layer of O in hcp hollows (2×2)", "note": "1s of N in AlH3(NMe3), bonded to 3 C and Al; its own record has a doubt; its sort is unchecked against measurements. With a hole in every cell the work function is under 2 eV, so the species probably draws too many electrons.", "r²SCAN": 400.18, "RPBE": 400.29, "PBEsol": 400.29}], "agreement": {"margin": 0.1, "all methods": {"on_each_member's_sign": {"agree": 3, "disagree": 0}, "on_each_pair's_order": {"agree": 3, "disagree": 0}}, "RPBE against r²SCAN": {"on_each_member's_sign": {"agree": 3, "disagree": 0}, "on_each_pair's_order": {"agree": 3, "disagree": 0}, "mean_difference": 0.07, "mean_absolute_difference_as_percent_of_the_mean_size": 0.0, "mean_absolute_difference_in_changes_between_members_as_percent_of_their_mean_size": 5.4}, "PBEsol against r²SCAN": {"on_each_member's_sign": {"agree": 3, "disagree": 0}, "on_each_pair's_order": {"agree": 3, "disagree": 0}, "mean_difference": 0.0667, "mean_absolute_difference_as_percent_of_the_mean_size": 0.0, "mean_absolute_difference_in_changes_between_members_as_percent_of_their_mean_size": 5.4}}}, {"quantity": "shift from free AlH3(NMe3)'s N bonded to 3 C and Al, in eV", "methods_and_checks": ["Plane-wave PAW DFT in VASP 6.6.1, as the difference of total energies with and without a core hole, corrected on a surface for the hole's periodic images. Each functional takes the same structure, which r²SCAN+rVV10 in our DFT code relaxed, mostly from a learned potential's proposal. Each element's binding energies are tied to one measured line, so the functionals' agreement on their size shows little, and it's their changes between members that test them. The runs have a frozen core, and on our test molecules r²SCAN's 2p shifts of Al, Si, P and S were on average 6 to 7% larger than all-electron PySCF's, by up to 0.6 eV, and some metals' were off by as large a share or more. A small shift whose initial- and final-state parts nearly cancel can be off by a larger one. A member with unlike atoms of an element gives the sort that its note names. Unless the quantity names an element, that atom can be of another element from one member to the next, as the one that binds comes first. Outside metals each face has its own zero, its vacuum level, so a change of binding energy between faces includes that of their potentials, and spectra wouldn't show it as it stands. Members can differ in their site and coverage, and their own records have the known errors."], "members": [{"member": "bare Ru(0001)", "note": "1s of N in AlH3(NMe3), bonded to 3 C and Al; counted from free AlH3(NMe3)'s N bonded to 3 C and Al; its own record has a doubt; its sort is unchecked against measurements. With a hole in every cell the work function is under 2 eV, so the species probably draws too many electrons.", "r²SCAN": 0.7, "RPBE": 0.57, "PBEsol": 0.69}, {"member": "Ru(0001), with a full layer of H in fcc hollows", "note": "1s of N in AlH3(NMe3), bonded to 3 C and Al; counted from free AlH3(NMe3)'s N bonded to 3 C and Al; its own record has a doubt; its sort is unchecked against measurements. With a hole in every cell the work function is under 2 eV, so the species probably draws too many electrons.", "r²SCAN": -0.39, "RPBE": -0.42, "PBEsol": -0.42}, {"member": "Ru(0001), with a quarter layer of O in hcp hollows (2×2)", "note": "1s of N in AlH3(NMe3), bonded to 3 C and Al; counted from free AlH3(NMe3)'s N bonded to 3 C and Al; its own record has a doubt; its sort is unchecked against measurements. With a hole in every cell the work function is under 2 eV, so the species probably draws too many electrons.", "r²SCAN": -1.17, "RPBE": -1.21, "PBEsol": -1.11}], "agreement": {"margin": 0.1, "all methods": {"on_each_member's_sign": {"agree": 3, "disagree": 0}, "on_each_pair's_order": {"agree": 3, "disagree": 0}}, "RPBE against r²SCAN": {"on_each_member's_sign": {"agree": 3, "disagree": 0}, "on_each_pair's_order": {"agree": 3, "disagree": 0}, "mean_difference": -0.0667, "mean_absolute_difference_as_percent_of_the_mean_size": 8.8, "mean_absolute_difference_in_changes_between_members_as_percent_of_their_mean_size": 5.3}, "PBEsol against r²SCAN": {"on_each_member's_sign": {"agree": 3, "disagree": 0}, "on_each_pair's_order": {"agree": 3, "disagree": 0}, "mean_difference": 0.00667, "mean_absolute_difference_as_percent_of_the_mean_size": 4.4, "mean_absolute_difference_in_changes_between_members_as_percent_of_their_mean_size": 4.8}}}, {"quantity": "C 1s binding energy from the Fermi level, in eV", "methods_and_checks": ["Plane-wave PAW DFT in VASP 6.6.1, as the difference of total energies with and without a core hole, corrected on a surface for the hole's periodic images. Each functional takes the same structure, which r²SCAN+rVV10 in our DFT code relaxed, mostly from a learned potential's proposal. Each element's binding energies are tied to one measured line, so the functionals' agreement on their size shows little, and it's their changes between members that test them. The runs have a frozen core, and on our test molecules r²SCAN's 2p shifts of Al, Si, P and S were on average 6 to 7% larger than all-electron PySCF's, by up to 0.6 eV, and some metals' were off by as large a share or more. A small shift whose initial- and final-state parts nearly cancel can be off by a larger one. A member with unlike atoms of an element gives the sort that its note names. Unless the quantity names an element, that atom can be of another element from one member to the next, as the one that binds comes first. Outside metals each face has its own zero, its vacuum level, so a change of binding energy between faces includes that of their potentials, and spectra wouldn't show it as it stands. Members can differ in their site and coverage, and their own records have the known errors."], "members": [{"member": "bare Ru(0001)", "note": "1s of C in AlH3(NMe3), bonded to 3 H and N; its own record has a doubt; its sort is unchecked against measurements. With a hole in every cell the work function is under 2 eV, so the species probably draws too many electrons.", "r²SCAN": 287.59, "RPBE": 287.46, "PBEsol": 287.39}, {"member": "Ru(0001), with a full layer of H in fcc hollows", "note": "1s of C in AlH3(NMe3), bonded to 3 H and N; its own record has a doubt; its sort is unchecked against measurements. With a hole in every cell the work function is under 2 eV, so the species probably draws too many electrons.", "r²SCAN": 287.08, "RPBE": 286.98, "PBEsol": 286.94}, {"member": "Ru(0001), with a quarter layer of O in hcp hollows (2×2)", "note": "1s of C in AlH3(NMe3), bonded to 3 H and N; its own record has a doubt; its sort is unchecked against measurements. With a hole in every cell the work function is under 2 eV, so the species probably draws too many electrons.", "r²SCAN": 285.75, "RPBE": 285.86, "PBEsol": 285.69}], "agreement": {"margin": 0.1, "all methods": {"on_each_member's_sign": {"agree": 3, "disagree": 0}, "on_each_pair's_order": {"agree": 3, "disagree": 0}}, "RPBE against r²SCAN": {"on_each_member's_sign": {"agree": 3, "disagree": 0}, "on_each_pair's_order": {"agree": 3, "disagree": 0}, "mean_difference": -0.04, "mean_absolute_difference_as_percent_of_the_mean_size": 0.0, "mean_absolute_difference_in_changes_between_members_as_percent_of_their_mean_size": 13.0}, "PBEsol against r²SCAN": {"on_each_member's_sign": {"agree": 3, "disagree": 0}, "on_each_pair's_order": {"agree": 3, "disagree": 0}, "mean_difference": -0.133, "mean_absolute_difference_as_percent_of_the_mean_size": 0.0, "mean_absolute_difference_in_changes_between_members_as_percent_of_their_mean_size": 7.6}}}, {"quantity": "shift from free AlH3(NMe3)'s C bonded to 3 H and N, in eV", "methods_and_checks": ["Plane-wave PAW DFT in VASP 6.6.1, as the difference of total energies with and without a core hole, corrected on a surface for the hole's periodic images. Each functional takes the same structure, which r²SCAN+rVV10 in our DFT code relaxed, mostly from a learned potential's proposal. Each element's binding energies are tied to one measured line, so the functionals' agreement on their size shows little, and it's their changes between members that test them. The runs have a frozen core, and on our test molecules r²SCAN's 2p shifts of Al, Si, P and S were on average 6 to 7% larger than all-electron PySCF's, by up to 0.6 eV, and some metals' were off by as large a share or more. A small shift whose initial- and final-state parts nearly cancel can be off by a larger one. A member with unlike atoms of an element gives the sort that its note names. Unless the quantity names an element, that atom can be of another element from one member to the next, as the one that binds comes first. Outside metals each face has its own zero, its vacuum level, so a change of binding energy between faces includes that of their potentials, and spectra wouldn't show it as it stands. Members can differ in their site and coverage, and their own records have the known errors."], "members": [{"member": "bare Ru(0001)", "note": "1s of C in AlH3(NMe3), bonded to 3 H and N; counted from free AlH3(NMe3)'s C bonded to 3 H and N; its own record has a doubt; its sort is unchecked against measurements. With a hole in every cell the work function is under 2 eV, so the species probably draws too many electrons.", "r²SCAN": 0.5, "RPBE": 0.27, "PBEsol": 0.46}, {"member": "Ru(0001), with a full layer of H in fcc hollows", "note": "1s of C in AlH3(NMe3), bonded to 3 H and N; counted from free AlH3(NMe3)'s C bonded to 3 H and N; its own record has a doubt; its sort is unchecked against measurements. With a hole in every cell the work function is under 2 eV, so the species probably draws too many electrons.", "r²SCAN": -0.06, "RPBE": -0.23, "PBEsol": -0.13}, {"member": "Ru(0001), with a quarter layer of O in hcp hollows (2×2)", "note": "1s of C in AlH3(NMe3), bonded to 3 H and N; counted from free AlH3(NMe3)'s C bonded to 3 H and N; its own record has a doubt; its sort is unchecked against measurements. With a hole in every cell the work function is under 2 eV, so the species probably draws too many electrons.", "r²SCAN": -1.17, "RPBE": -1.18, "PBEsol": -1.11}], "agreement": {"margin": 0.1, "all methods": {"on_each_member's_sign": {"agree": 2, "disagree": 0, "too_close_to_tell": 1}, "on_each_pair's_order": {"agree": 3, "disagree": 0}}, "RPBE against r²SCAN": {"on_each_member's_sign": {"agree": 2, "disagree": 0, "too_close_to_tell": 1}, "on_each_pair's_order": {"agree": 3, "disagree": 0}, "mean_difference": -0.137, "mean_absolute_difference_as_percent_of_the_mean_size": 23.7, "mean_absolute_difference_in_changes_between_members_as_percent_of_their_mean_size": 13.2}, "PBEsol against r²SCAN": {"on_each_member's_sign": {"agree": 2, "disagree": 0, "too_close_to_tell": 1}, "on_each_pair's_order": {"agree": 3, "disagree": 0}, "mean_difference": -0.0167, "mean_absolute_difference_as_percent_of_the_mean_size": 9.8, "mean_absolute_difference_in_changes_between_members_as_percent_of_their_mean_size": 7.8}}}, {"quantity": "shift from the substrate's own line, of a surface atom that the species has changed, in eV", "methods_and_checks": ["Plane-wave PAW DFT in VASP 6.6.1, as the difference of total energies with and without a core hole, corrected on a surface for the hole's periodic images. Each functional takes the same structure, which r²SCAN+rVV10 in our DFT code relaxed, mostly from a learned potential's proposal. Each element's binding energies are tied to one measured line, so the functionals' agreement on their size shows little, and it's their changes between members that test them. The runs have a frozen core, and on our test molecules r²SCAN's 2p shifts of Al, Si, P and S were on average 6 to 7% larger than all-electron PySCF's, by up to 0.6 eV, and some metals' were off by as large a share or more. A small shift whose initial- and final-state parts nearly cancel can be off by a larger one. A member with unlike atoms of an element gives the sort that its note names. Unless the quantity names an element, that atom can be of another element from one member to the next, as the one that binds comes first. Outside metals each face has its own zero, its vacuum level, so a change of binding energy between faces includes that of their potentials, and spectra wouldn't show it as it stands. Members can differ in their site and coverage, and their own records have the known errors."], "members": [{"member": "bare Ru(0001)", "note": "3d5/2 of surface Ru bonded to H and 9 Ru, and to Al of the species; its sort is unchecked against measurements", "r²SCAN": -0.24, "RPBE": -0.24, "PBEsol": -0.26}, {"member": "Ru(0001), with a full layer of H in fcc hollows", "note": "3d5/2 of surface Ru bonded to 4 H and 9 Ru, and to Al of the species; its sort is unchecked against measurements", "r²SCAN": -0.03, "RPBE": -0.03, "PBEsol": -0.08}, {"member": "Ru(0001), with a quarter layer of O in hcp hollows (2×2)", "note": "3d5/2 of surface Ru bonded to H and 9 Ru; its sort is unchecked against measurements", "r²SCAN": -0.34, "RPBE": -0.31, "PBEsol": -0.32}], "agreement": {"margin": 0.1, "all methods": {"on_each_member's_sign": {"agree": 2, "disagree": 0, "too_close_to_tell": 1}, "on_each_pair's_order": {"agree": 2, "disagree": 0, "too_close_to_tell": 1}}, "RPBE against r²SCAN": {"on_each_member's_sign": {"agree": 2, "disagree": 0, "too_close_to_tell": 1}, "on_each_pair's_order": {"agree": 2, "disagree": 0, "too_close_to_tell": 1}, "mean_difference": 0.01, "mean_absolute_difference_as_percent_of_the_mean_size": 4.9, "mean_absolute_difference_in_changes_between_members_as_percent_of_their_mean_size": 9.7}, "PBEsol against r²SCAN": {"on_each_member's_sign": {"agree": 2, "disagree": 0, "too_close_to_tell": 1}, "on_each_pair's_order": {"agree": 2, "disagree": 0, "too_close_to_tell": 1}, "mean_difference": -0.0167, "mean_absolute_difference_as_percent_of_the_mean_size": 14.8, "mean_absolute_difference_in_changes_between_members_as_percent_of_their_mean_size": 22.6}}}]}